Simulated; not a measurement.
{"formula": "LaP", "space_group": "Fm-3m", "property": "a calculation that gave no result", "of": "an insulator's quasiparticle gap, with spin–orbit coupling", "method": {"name": "G₀W₀ with spin–orbit coupling, starting from the crystal as relaxed in r²SCAN", "program": "dft", "in_general": "One step of many-body perturbation theory corrects the band edges, usually r²SCAN's. With elements beyond Ni, each then moves as spin–orbit coupling moves it in r²SCAN. Excitons and phonons are left out. On 23 heavy-atom crystals it missed measured gaps by 0.2 eV on average and 0.9 at worst, mostly too wide. Beyond those, CsF's was 0.8 too narrow. Copper's filled d levels make gaps about 1 eV too narrow, probably partly because our basis is incomplete. The DFT code calculates the quasiparticle levels, and r²SCAN's with and without the coupling. Our own scripts extrapolate the first in plane waves and k-points, interpolate them onto the crystal's denser bands, and add the coupling's effect."}, "notes": ["Its times may leave out other runs that it had begun."], "structure": {"cell": {"a": 6.071}, "sites": [["La", "4a", 0, 0, 0], ["P", "4b", 0.5, 0.5, 0.5]], "relaxed_in": "r²SCAN", "starting_structure": "a measured one from the Crystallography Open Database"}, "notes_on_the_results": {"notes": ["The basis couldn't be extrapolated, since the starting functional has too narrow a gap, or doesn't converge, on the coarser k-meshes to which we limit that step. It counts as no value, but on 512 k-points and with nothing extrapolated, the start's gap was 0.10 eV, and G₀W₀'s was −0.19."]}, "run_times": {"this_calculation": ["G₀W₀@r²SCAN quasiparticle energies with their ground state, 3 runs (2 atoms, 135 bands, 100 eV screening cutoff): from 7 s (4×4×4 k-mesh) to 3.3 min (8×8×8 k-mesh) on 4 vCPUs (AMD EPYC), summing to 3.9 min.", "r²SCAN ground state for G₀W₀, unfinished (2 atoms, 2×2×2 k-mesh): 2 s on 4 vCPUs (AMD EPYC).", "Together these used 16 vCPU-minutes."]}}